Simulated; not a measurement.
{"formula": "Rh14IrZn", "space_group": "Amm2", "property": "plasma frequency and Fermi velocity", "method": {"name": "r²SCAN", "program": "The DFT code and BoltzTraP2 26.3.1", "known_error": "In our tests on 28 metals, its plasma frequencies missed the measured ones by 13% in the median and were mostly too high, most of all in the magnets Fe and FeSn, at 1.7 and 2.6 times the measured."}, "notes": ["BoltzTraP2 interpolated the bands from 3053 irreducible k-points. The sums over the Fermi surface are at 300 K, without spin–orbit coupling. The plasma frequency is Drude's, unscreened. All electrons are taken to have one mean free path λ, which isn't calculated. Correlations that make electrons heavier are left out."], "structure": {"cell": {"a": 8.767, "b": 5.382, "c": 9.321}, "sites": [["Rh", "2a", 0, 0, 0.0003], ["Rh", "2a", 0, 0, 0.5], ["Rh", "4c", 0.2496, 0, 0.1665], ["Rh", "4c", 0.2517, 0, 0.6673], ["Rh", "4d", 0, 0.2499, 0.2502], ["Rh", "4e", 0.5, 0.2483, 0.5847], ["Rh", "8f", 0.2519, 0.2495, 0.9163], ["Ir", "2b", 0.5, 0, 0.8318], ["Zn", "2b", 0.5, 0, 0.3333]], "relaxed_in": "r²SCAN", "starting_structure": "a calculated one from the Alexandria database"}, "values": {"plasma_frequency_eV": 5.01, "rms_fermi_velocity_1e5_m_per_s": 3.29, "resistivity_times_mean_free_path_1e-16_ohm_m2": 7.1, "lowest_plasma_frequency_eV": 4.2, "highest_plasma_frequency_eV": 5.39, "resistivity_times_mean_free_path_along_best_axis_1e-16_ohm_m2": 6.23, "resistivity_times_mean_free_path_along_worst_axis_1e-16_ohm_m2": 9.68}, "ground_state": {"method": "r²SCAN", "program": "dft", "energy_above_hull_meV_per_atom": 36, "magnetic_order": "none"}, "notes_on_the_results": {"notes": ["The plasma frequency is 5.39 eV along b, 5.34 along c and 4.20 along a, with a root mean square of 5.01. On their own k-mesh, these sums have 1.22 states per eV and atom at the Fermi level.", "The resistivity times λ is 6.23 × 10⁻¹⁶ Ω m² along c, 6.29 along b and 9.68 along a, with a harmonic mean of 7.10."]}, "run_times": {"this_property": ["r²SCAN single point with band energies, 15 runs (16 atoms, 216 k-points): from 12 s (bands at 78 k-points) to 2.4 min (bands at 550 k-points) on 16 vCPUs, summing to 22 min.", "BoltzTraP2, band interpolation and Boltzmann transport, 5 runs (16 atoms, 24 bands): from 4 s (78 irreducible k-points) to 85 s (3,053 irreducible k-points) on 4 vCPUs (AMD EPYC), summing to 2.0 min.", "Together these used 5.9 vCPU-hours."]}}